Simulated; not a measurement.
{"material": "A free film of hexagonal (P-3m1) La2O3 with (10-11) faces, 6 layers of cations thick, at its crystal's own lattice, bare", "series": ["A free film of La2O3, about 1.5 nm thick, at its crystal's own lattice, bare. What changes is the phase and its face.", "A free film of hexagonal (P-3m1) La2O3 with (10-11) faces, at its crystal's own lattice, bare. What changes is the thickness."], "method": "Plane-wave PAW DFT in VASP 6.6.1, with static nuclei and a 600 eV cutoff, on a neutral periodic film of La12O18 with 14 Å of vacuum and a dipole correction. It was cut from the crystal's r²SCAN+rVV10 structure (indexed on a cell of 3.927, 3.927 and 6.079 Å at 90.0°, 90.0° and 120.0°), with a face of 3.927 × 7.237 Å at 74.3°. Energies are on a 3×1 k-mesh that is shifted off Γ. Levels are on a 4×2 one with Γ, which can miss a band's edge, and so are HSE06's energies, as differences from r²SCAN+rVV10's. One-shot HSE06 is HSE06's energy and levels on r²SCAN+rVV10's orbitals, without self-consistency. There is no vibrational energy, substrate or electrode. The learned potential PET-MAD, with an electrostatic term of ours, relaxed 325 arrangements of a face on 2 cuts of the crystal, with the inside held, and then 37 whole films. With its steps, r²SCAN+rVV10 relaxed 1 structure. No larger cell was searched, and no other phase unless the film fell into it. Every atom was free, with no symmetry. The other functionals' values are single points on that structure and on its crystal's. By our own marks, a film keeps its phase if at most a twentieth of its middle layers' bonds break, as few are new, and as vectors they lie within 0.35 Å of the crystal's on average. A bond that moves by over 1.2 Å counts as broken.", "known_errors": ["r²SCAN+rVV10's bare surface energies, as means over Wulff shapes, against 17 measured on oxides, nearly all by calorimetry on powders: 28% off on average (our mark is 25%), and 7 are too large in size; the changes between them are 79% off (mark 50%), and 37 of 49 go the right way. This missed our marks. The measurements disagree too: monoclinic ZrO2 has 3.45 J/m² by its heat of solution (Radha et al., 2009), and 1.93 by that of adsorbing water (Drazin and Castro, 2015).", "r²SCAN+rVV10's shifts of the outer atoms, against 18 from diffraction on TiO2, Al2O3, MgO and ZnO: 64% off on average (our mark is 40%), and 12 are too large in size; 16 of 18 have the right sign. This missed our marks.", "The crystals' ionisation energies in HSE06, one-shot or self-consistent, against 9 from photoemission on oxides and GaN: 7% off on average (our mark is 10%), and 3 are too large in size; the changes between them are 71% off (mark 50%), and 24 of 27 go the right way. This missed our marks.", "A search with twice the effort, from another seed, found a lower form, by over 0.02 J/m², in 0 of 40 bare films that keep their phase. The largest gain was 0.00 J/m², or 0% of their mean surface energy.", "The records give the forms so found, but a film with no such start may have missed as much.", "In PBEsol, Quantum ESPRESSO's energies for each area differ from VASP's by 1.1% on average, in 82 of our bare films.", "On average over the 28 of our bare La2O3 films that had both, one-shot HSE06 differs from self-consistent HSE06 by 0.1% in the energy for each area, +0.13 eV (+2.4%) in the ionisation energy and +0.15 eV (+3.5%) in the gap."], "thickness_at_the_crystal's_density_nm": 1.78, "r²SCAN+rVV10_phase": "Of the 48 bonds that its middle has as cut, it has broken 0, and it has made 0 new. As vectors they lie 0.11 Å from the crystal's. The coordination there is 5.7. So it keeps its phase.", "energies": {"about": "The film's energy over that of its crystal, for the area of its two faces, so it's their mean.", "surface_energy_J_per_m2": {"r²SCAN+rVV10": 1.495, "r²SCAN": 1.298, "PBEsol": 1.194, "LDA": 1.317, "one-shot HSE06": 1.201, "HSE06": 1.202, "spread_as_percent_of_the_main_value": 20}, "the_compound's_usual_phase": "hexagonal (P-3m1)", "the_film's_energy_over_that_phase's_crystal_meV_per_cation": {"r²SCAN+rVV10": 425.3, "r²SCAN": 369.3, "PBEsol": 339.8, "LDA": 374.6, "one-shot HSE06": 341.7, "HSE06": 341.9}}, "r²SCAN+rVV10_stress": {"about": "The film's stress beyond its crystal's, as the mean of its two faces. It's positive where a face would shrink, and x is along the cell's first axis.", "surface_stress_N_per_m": {"xx": -3.55, "yy": 1.04, "xy": 0.0}}, "levels_eV": {"the_top's_vacuum_over_the_bottom's": {"r²SCAN+rVV10": -0.01, "r²SCAN": -0.01, "PBEsol": -0.01, "LDA": -0.01, "HSE06": -0.01}, "about_the_edges": "Against the vacuum beside each face. The film's own edges are its last filled and first empty levels, wherever in the film they lie. The crystal's edges are those of the bulk, placed by the mean potential at the middle layers' cations, so they leave out surface states and confinement.", "the_film's_own_edges": {"r²SCAN+rVV10": {"top": {"ionisation_energy": 2.36, "electron_affinity": 0.83}, "bottom": {"ionisation_energy": 2.38, "electron_affinity": 0.84}, "gap": 1.53}, "one-shot HSE06": {"top": {"ionisation_energy": 3.07, "electron_affinity": 0.86}, "bottom": {"ionisation_energy": 3.09, "electron_affinity": 0.87}, "gap": 2.21}, "HSE06": {"top": {"ionisation_energy": 2.81, "electron_affinity": 0.82}, "bottom": {"ionisation_energy": 2.82, "electron_affinity": 0.84}, "gap": 1.98}}, "the_crystal's_edges": {"r²SCAN+rVV10": {"top": {"ionisation_energy": 2.34, "electron_affinity": -1.91}, "bottom": {"ionisation_energy": 2.36, "electron_affinity": -1.89}, "gap": 4.25}, "one-shot HSE06": {"top": {"ionisation_energy": 3.06, "electron_affinity": -2.4}, "bottom": {"ionisation_energy": 3.07, "electron_affinity": -2.39}, "gap": 5.46}, "HSE06": {"top": {"ionisation_energy": 2.79, "electron_affinity": -2.59}, "bottom": {"ionisation_energy": 2.81, "electron_affinity": -2.57}, "gap": 5.38}}}, "r²SCAN+rVV10_structure": {"about": "Coordinations are Hoppe's effective ones, with their weighted bond lengths. An anion's charge is Bader's, with its hydrogens'. A face's anions are those down to 1.2 Å under its outer layer of cations. As cut, each layer has cations at more than one height, and the spacings are between the layers' mean heights, not between single planes.", "space_group_within_0.05_A": "C2/m", "its_cut_leaves_two_like_faces": true, "the_crystal": {"coordination": 6.0, "bond_A": 2.45, "bader_charge_e": 2.08, "anions": ["2 O on 4 cations at 2.38 Å, -1.36 e", "1 O on 6 cations at 2.71 Å, -1.43 e"]}, "layers_of_cations_from_the_top": {"coordination": [4.8, 6.5, 5.7, 5.7, 6.5, 4.8], "bond_A": [2.364, 2.456, 2.435, 2.434, 2.456, 2.364], "bader_charge_e": [2.01, 2.08, 2.07, 2.07, 2.08, 2.01]}, "spacings_between_them_A": [2.939, 2.921, 2.939], "their_changes_from_the_crystal's_percent": [1.1, -1.0, -1.6, -1.0, 1.1], "each_face's_anions_and_any_foreign_ones_inside": {"top": ["1 O on 3 cations at 2.33 Å, -1.35 e", "2 O on 4 cations at 2.42 Å, -1.34 e"], "bottom": ["1 O on 3 cations at 2.33 Å, -1.35 e", "2 O on 4 cations at 2.42 Å, -1.34 e"]}, "cell_A": [[3.927, 0.0, 0.0], [1.964, 6.965, 0.0], [0.0, 0.0, 30.8]], "fractional_positions": {"La": "0.9445 0.1110 0.7723; 0.6307 0.7384 0.7082; 0.3539 0.2922 0.6801; 0.0214 0.9572 0.6056; 0.7445 0.5112 0.5874; 0.4018 0.1966 0.5074; 0.1251 0.7501 0.4926; 0.7825 0.4355 0.4126; 0.5053 0.9895 0.3944; 0.1728 0.6545 0.3199; 0.8963 0.2083 0.2919; 0.5824 0.8357 0.2277", "O": "0.0992 0.8016 0.7484; 0.4631 0.0739 0.7419; 0.8123 0.3758 0.7292; 0.5194 0.9611 0.6504; 0.1923 0.6154 0.6470; 0.8683 0.2634 0.6375; 0.5747 0.8506 0.5506; 0.9025 0.1953 0.5482; 0.2482 0.5037 0.5460; 0.2787 0.4431 0.4540; 0.6245 0.7514 0.4518; 0.9521 0.0961 0.4494; 0.6584 0.6833 0.3625; 0.3341 0.3313 0.3530; 0.0072 0.9856 0.3496; 0.7146 0.5709 0.2708; 0.0639 0.8728 0.2580; 0.4277 0.1451 0.2516"}}, "run_times": ["a crystal's r²SCAN+rVV10 relaxation in VASP, with steps from PET-MAD (5 atoms): 461 s on 8 vCPUs (AMD EPYC).", "a search of the faces with the learned potential PET-MAD, 3 runs (30 atoms): 59 to 112 s each on 16 vCPUs (AMD EPYC, Intel Xeon).", "a film's r²SCAN+rVV10 relaxation in VASP, with steps from PET-MAD (30 atoms): 2,874 s on 16 vCPUs (AMD EPYC).", "relaxations with the learned potential PET-MAD (30 atoms): 32 s on 8 vCPUs (AMD EPYC).", "a film's single points in VASP, in r²SCAN+rVV10, r²SCAN, PBEsol and the LDA, with Bader's charges by critic2 (30 atoms): 945 s on 16 vCPUs (Intel Xeon).", "a film's one-shot HSE06 single point in VASP, after one in r²SCAN+rVV10 (30 atoms): 636 s on 16 vCPUs (Intel Xeon).", "a film's HSE06 single point in VASP, after one in r²SCAN+rVV10 (30 atoms): 6,887 s on 32 vCPUs (AMD EPYC).", "a crystal's single points in VASP, in r²SCAN+rVV10, r²SCAN, PBEsol and the LDA, with Bader's charges by critic2, 2 runs (5 atoms): 186 to 218 s each on 8 vCPUs (AMD EPYC, Intel Xeon).", "a crystal's one-shot HSE06 single point in VASP, after one in r²SCAN+rVV10, 2 runs (5 atoms): 155 to 160 s each on 8 vCPUs (AMD EPYC, Intel Xeon).", "a crystal's HSE06 single point in VASP, after one in r²SCAN+rVV10, 2 runs (5 atoms): 1,092 to 1,448 s each on 16 vCPUs (AMD EPYC, Intel Xeon)."]}